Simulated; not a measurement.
{"formula": "Mg2MnIrO6", "space_group": "R3", "property": "magnetic moments under pressure", "method": {"name": "r²SCAN+U (U = 1.7 eV on Mn), from cells of slightly less and more volume with the shape and atoms relaxed, at 0 K", "program": "dft", "known_error": "In our tests of r²SCAN on three strongly magnetic metals, the net moment's fall with pressure was within 12% of the measured one in two of them, but three times too small in YFe₂, and in 29 crystals whose d ln m/d ln V was 1 or more, another meta-GGA found no magnetic order in half, and typically differed by a factor of two in the rest."}, "notes": ["The values leave out spin–orbit coupling.", "The remaining notes are on the crystal's structure and ground state.", "The magnetic orders were compared without spin–orbit coupling, which is strong on Ir, and can change which is lowest.", "r²SCAN+U can choose the wrong magnetic order, or give one to a crystal that really has none."], "caution": "The crystal's structure or ground state is in some doubt; see the notes after the results.", "structure": {"cell": {"a": 5.074, "c": 13.585}, "sites": [["Mg", "3a", 0, 0, 0], ["Mg", "3a", 0, 0, 0.4983], ["Mn", "3a", 0, 0, 0.206], ["Ir", "3a", 0, 0, 0.7029], ["O", "9b", 0.0422, 0.3539, 0.7757], ["O", "9b", 0.0403, 0.6878, 0.2749]], "relaxed_in": "r²SCAN+U (U = 1.7 eV on Mn)", "starting_structure": "a calculated one from the Alexandria database"}, "values": {"log_moment_slope_with_log_volume": 2.75, "hydrostatic_bulk_modulus_GPa": 150}, "ground_state": {"method": "r²SCAN+U", "program": "dft", "energy_above_hull_meV_per_atom": 96, "magnetic_order": "ferrimagnetic"}, "notes_on_the_results": {"notes": ["With 2% less and more volume (steps of 0.02 in ln V), and the shape and atoms relaxed, in the same magnetic order, the pressure changes by +3.29 and −2.70 GPa, which is a bulk modulus of 150 GPa. Each 1% of volume changes a by 0.31% and c by 0.38%.", "The integral of the spin density's size, which is 0.53 μB per atom, changes by −5.13% when squeezed and by +5.88% when stretched, so d ln m/d ln V is 2.75. The net moment doesn't change.", "The remaining notes are on the crystal's structure and ground state.", "The crystal comes out as a metal with its U, which suits insulators: a U favours moments, and an order of charges or orbitals that would open a gap can be missed."]}, "run_times": {"this_property": ["r²SCAN+U relaxation in a fixed cell, 5 runs (10 atoms, 10×10×10 k-mesh, spin-polarised): from 34 s (3 steps) to 71 s (6 steps) on 16 vCPUs, summing to 4.4 min."]}}